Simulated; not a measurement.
{"formula": "CsRbIn2I8", "space_group": "R-3", "property": "spin–orbit splittings at the band edges", "method": {"name": "r²SCAN with spin–orbit coupling", "program": "dft", "known_error": "In our tests on 11 semiconductors with no atom heavier than tellurium, r²SCAN's split-off energies were typically 5% under the measured ones (in Carrier and Wei, arXiv:cond-mat/0403409), while its gaps are usually too narrow, and its spin splittings have had only one test against measurement (Sakano et al., arXiv:1205.3005)."}, "notes": ["The bands, and so the gap, were made self-consistent with spin–orbit coupling, with no atom moved.", "The crystal has an inversion, which with time reversal keeps every level twofold, so no band's spins are split.", "The remaining notes are on the crystal's structure and ground state.", "The gap of a halide in r²SCAN+rVV10 is typically 25 to 35% too narrow, by our tests.", "With spin–orbit coupling a gap in r²SCAN+rVV10 is usually too narrow, so it needn't be nearer the real one than the gap without."], "structure": {"cell": {"a": 7.852, "c": 32.203}, "sites": [["Cs", "3a", 0, 0, 0], ["Rb", "3b", 0, 0, 0.5], ["In", "6c", 0, 0, 0.2577], ["I", "6c", 0, 0, 0.3421], ["I", "18f", 0.0223, 0.3962, 0.5629]], "relaxed_in": "r²SCAN+rVV10", "starting_structure": "a calculated one from the Alexandria database"}, "values": {"r²SCAN_gap_without_the_coupling_eV": 2.93, "r²SCAN_gap_with_the_coupling_eV": 2.65, "valence_top_at": "Γ", "conduction_bottom_at": "Γ", "valence_spin_splitting_meV": 0, "valence_spin_splitting_coefficient_α_eV_Å": 0, "conduction_spin_splitting_meV": 0, "conduction_spin_splitting_coefficient_α_eV_Å": 0}, "ground_state": {"method": "r²SCAN+rVV10", "program": "dft", "energy_above_hull_meV_per_atom": 18, "magnetic_order": "none"}, "notes_on_the_results": {"notes": ["Without the coupling, neither edge is a threefold level that lies clear of the other bands, so no split-off energy is given."]}, "run_times": {"this_property": ["r²SCAN single point, 2 runs (12 atoms): 13 s (25 k-points) and 30 s (81 k-points) on 4 vCPUs (Intel Xeon).", "r²SCAN single point with band energies (12 atoms, 25 k-points, bands at 32 k-points): 13 s on 16 vCPUs (Intel Xeon).", "r²SCAN single point with band energies (12 atoms, 25 k-points, bands at 3 k-points): 16 s on 4 vCPUs (Intel Xeon).", "r²SCAN+SOC single point with band energies (12 atoms, 25 k-points, with a search for the band edges over many further k-points): 14 s on 16 vCPUs (AMD EPYC).", "Together these used 11 vCPU-minutes."]}}